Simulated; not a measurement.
{"formula": "AgMgVO4", "space_group": "Pnma", "property": "Seebeck coefficient against doping and temperature", "of": {"carriers": "holes"}, "method": {"name": "Boltzmann equation at a constant relaxation time, on r²SCAN's bands with spin–orbit coupling", "program": "The DFT code and BoltzTraP2 26.3.1", "known_error": "In our only tests with gaps over 1 eV in r²SCAN, on three oxides and TiCoSb, whose gaps reach 2.2 eV, it fell short of all 14 measured coefficients, typically by a third. Our checks add no k-points between the lines that a note describes, so a value can occasionally be off by several times what they show, above all where many bands cross near an edge, as in a supercell."}, "notes": ["Each mass is that of one parabolic band with as many holes and the same conductivity or Seebeck coefficient.", "The values without an axis are for grains of all orientations side by side.", "While one sign of carrier conducts, the coefficient depends on how the relaxation time changes with energy, and not on its length. The second set of values has scattering in proportion to the density of states, which in doped crystals missed measurements by more, nearly always falling short, and sometimes had the wrong sign.", "Doping only moves the Fermi level in the static crystal's bands, which is crude at 10²¹ per cm³. Phonon drag and polarons are left out, and whether the crystal can be so doped or so heated isn't calculated.", "The remaining notes are on the crystal's structure and ground state.", "r²SCAN puts Cu's and Ag's filled d levels too high, so such a compound's gap is typically 0.8 to 1.5 eV too narrow, and can close."], "caution": "Some of these results are doubtful; see the notes after them.", "structure": {"cell": {"a": 9.408, "b": 6.705, "c": 5.315}, "sites": [["Ag", "4c", 0.1507, 0.25, 0.4973], ["Mg", "4a", 0, 0, 0], ["V", "4c", 0.3218, 0.25, 0.023], ["O", "4c", 0.1348, 0.25, 0.0584], ["O", "4c", 0.3841, 0.25, 0.7141], ["O", "8d", 0.1144, 0.5516, 0.6833]], "relaxed_in": "r²SCAN", "starting_structure": "a calculated one from the Materials Project"}, "values": {"net_doping_per_cm3": [1e+18, 1e+19, 1e+20, 1e+21], "seebeck_coefficient_microvolt_per_K": {"300 K": [760, 561, 364, 177], "600 K": [826, 628, 430, 232], "900 K": [858, 660, 462, 263]}, "seebeck_coefficient_with_scattering_by_density_of_states_microvolt_per_K": {"300 K": [698, 500, 305, 138], "600 K": [796, 597, 400, 209], "900 K": [840, 642, 444, 248]}, "seebeck_coefficient_by_axis_microvolt_per_K": {"a": {"300 K": [745, 546, 349, 158], "600 K": [806, 608, 409, 212], "900 K": [840, 642, 443, 246]}, "b": {"300 K": [759, 561, 364, 175], "600 K": [819, 620, 422, 224], "900 K": [844, 646, 447, 248]}, "c": {"300 K": [790, 592, 397, 222], "600 K": [876, 677, 479, 281], "900 K": [909, 710, 512, 313]}}, "conductivity_over_relaxation_time_1e18_per_ohm_m_s": {"300 K": [0.0077, 0.077, 0.76, 7.4], "600 K": [0.0066, 0.066, 0.66, 6.4], "900 K": [0.0057, 0.057, 0.57, 5.5]}, "conductivity_over_relaxation_time_by_axis_1e18_per_ohm_m_s": {"a": {"300 K": [0.0059, 0.059, 0.58, 5.4], "600 K": [0.0043, 0.043, 0.43, 4.0], "900 K": [0.0034, 0.034, 0.34, 3.2]}, "b": {"300 K": [0.014, 0.14, 1.4, 14], "600 K": [0.012, 0.12, 1.2, 11], "900 K": [0.0097, 0.097, 0.97, 9.3]}, "c": {"300 K": [0.003, 0.03, 0.3, 3.1], "600 K": [0.0036, 0.036, 0.36, 3.8], "900 K": [0.004, 0.04, 0.4, 4.0]}}, "fermi_level_below_the_valence_band_top_eV": {"300 K": [-0.16, -0.1, -0.04, 0.03], "600 K": [-0.38, -0.26, -0.14, -0.01], "900 K": [-0.62, -0.44, -0.26, -0.07]}, "conductivity_mass_in_electron_masses": {"300 K": [3.7, 3.7, 3.7, 3.8], "600 K": [4.3, 4.3, 4.3, 4.4], "900 K": [5.0, 5.0, 5.0, 5.1]}, "seebeck_mass_in_electron_masses": {"300 K": [7.9, 7.9, 7.9, 7.9], "600 K": [6.6, 6.6, 6.6, 6.3], "900 K": [5.6, 5.6, 5.6, 5.4]}, "highest_power_factor_over_relaxation_time_1e10_W_per_m_K2_s": {"300 K": 23, "600 K": 34, "900 K": 38}, "doping_at_that_power_factor_per_cm3": {"300 K": 1e+21, "600 K": 1e+21, "900 K": 1e+21}, "seebeck_coefficient_at_that_power_factor_microvolt_per_K": {"300 K": 177, "600 K": 232, "900 K": 263}, "gap_of_these_bands_eV": 2.59}, "ground_state": {"method": "r²SCAN", "program": "dft", "energy_above_hull_meV_per_atom": 11, "magnetic_order": "none"}, "notes_on_the_results": {"notes": ["The bands have a gap of 2.59 eV, against a gap of 2.64 eV without spin–orbit coupling.", "Within 0.3 eV of their top, the valence bands have maxima at the zone-boundary point k = (0, 0.5, 0.5) (one valley, shared by 2 bands), at the zone-boundary point k = (0, 0.5, 0.5) (one valley, shared by 2 bands, 0.07 eV lower), at the zone-boundary point k = (0.5, 0.5, 0) (one valley, 0.21 eV lower) and at the zone-boundary point k = (0, 0.5, 0.5) (one valley, shared by 2 bands, 0.29 eV lower). Here k is in the reciprocal axes of the conventional cell. Valleys with a barrier of under 15 meV between them count as one. Where two bands cross, the interpolation can make the crossing look like a valley.", "The sums count the calculated bands' states within 1.2 eV of the band edges, with BoltzTraP2's limit on the Fermi function's argument (fd._FD_XMAX) set to 60. For the second set, our script finds the mean squared velocity at each energy in bins of 0.005 meV, on up to eight randomly shifted k-meshes.", "BoltzTraP2 interpolated the bands from 319 k-points that symmetry leaves distinct, and misses further points near the edges by about 1 meV. The crystal's lattice planes lie up to 9.4 Å apart, so each k-point near a band edge was put on a line of 12 across the zone, at right angles to those planes. As a check, the sums were repeated with lines of half as many, and with a Fourier series that is smoother from one line to the next, each time with other random shifts. That changes the given tables of Seebeck coefficients and conductivities by 2% or less, with a coefficient's size taken as at least 86 μV/K and at most 500.", "The highest power factor is sought among the dopings of 10¹⁷ to 10²¹ per cm³ that give the coefficient the carriers' own sign, and leave the Fermi level within 0.5 eV of the gap. At 300, 600 and 900 K it is still rising at one of those limits."]}, "run_times": {"this_property": ["r²SCAN+SOC single point with band energies, 3 runs (28 atoms, 36 k-points): from 23 s (bands at 10 k-points) to 2.0 min (bands at 103 k-points) on 16 vCPUs, summing to 2.9 min.", "r²SCAN+SOC single point with band energies, 2 runs (28 atoms, 36 k-points, bands at 109 k-points): 2.8 to 2.9 min each on 16 vCPUs (Intel Xeon).", "BoltzTraP2, band interpolation and Boltzmann transport, 3 runs (28 atoms, 24 bands): from 27 s (319 irreducible k-points) to 29 s (185 irreducible k-points) on 4 vCPUs (AMD EPYC), summing to 84 s.", "BoltzTraP2, band interpolation and search for valleys (28 atoms, 24 bands, 107 irreducible k-points): 4 s on 4 vCPUs (AMD EPYC).", "Together these used 2.4 vCPU-hours."]}}